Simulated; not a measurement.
{"fragment": "NiCp2", "formula": "NiC10H10", "covered_by": "I*, 6 in the cell, or 3.9 a nm²", "abbreviations": {"Cp": "cyclopentadienyl, C5H5"}, "face": "NiSi(111)", "about": "Part of a network of reactions for the thermal atomic layer deposition of NiSi on itself. The slab was cut from the crystal at rev-vdW-DF2's lattice (a = 5.156, b = 3.364, c = 5.600 Å), and is 8.2 Å thick, with its lowest 57% of atoms held and Ni and Si outermost. In rev-vdW-DF2 it had the lowest surface energy, by only 1 to 3%, of 39 endings of 9 low-index faces that aren't polar, each in its smallest cell, at chemical potentials midway between those of the film's equilibria with its two neighbouring solids. In rev-vdW-DF2's tests of this slab with Cl, CO and an adatom, a finer k-mesh than the energies' moved an energy of adsorption by up to 0.01 eV (0.8%), a wider cell (where the site was the same) by 0.009 eV (0.7%), and more held layers by 0.03 eV (2.3%), where the percentages are of those energies' mean size.", "method": "Plane-wave PAW DFT in our DFT code. rev-vdW-DF2 made the structures and vibrations, from starts that learned potentials proposed, and r²SCAN+rVV10, optB88-vdW and RPBE are single points on those structures. optB88-vdW is close kin to rev-vdW-DF2, so their agreement shows little. RPBE has no dispersion, so it binds large fragments too weakly, to the slab and to each other. A star marks what is adsorbed. Energies are electronic, with no zero-point energy unless they say so. PET-MAD ran with D3 dispersion. The slab is Ni56Si64, with its lowest 68 atoms held, in a cell of 1.54 nm² by 27.5 Å, with a dipole correction. Its k-mesh is 2×2 shifted for structures and 3×3 shifted for energies, which are extrapolated from a Gaussian smearing of 0.2 eV. Each energy had a search for lower electronic states. rev-vdW-DF2's also tested for a magnet, and the other methods have spin only where it found one. In a bond or a structure the slab's atoms are marked (s) and the layer's (l), and z is from the slab's highest atom under the layer alone. Atoms count as bonded within 1.22 times the sum of their covalent radii plus 0.1 Å, and hollows of different stacking aren't told apart. Wavenumbers are with the slab held still, so by the reduced mass the stretch of a bond to one of its atoms is too low, by up to about half where that atom is much the lighter. The layer is held still too, so the stretch of a heavy atom's bond to one of its light atoms can be several times too low. The layer's copies are spectators, and whatever the equation names is added to them. Every structure has that same count, which stay whole on the slab but are arranged anew, and its energy is taken against the layer alone, as its own search arranged it, which needn't be the lowest way. What is added can squeeze the spectators into the rest of a small cell, which can cost more than on a wide face at this coverage. Only a metal atom that is added, bare or in a complex, may bond to spectators, and not if one of its ligands is their like. Any other bond to one counts as another species, and so as another step. Whether such a layer would form, or last at a process's temperature, isn't tested here.", "the_layer_alone_in_rev-vdW-DF2": {"copies_by_their_bonds": {"I to 1 Si": 4, "I to 1 Ni and 1 Si": 2}}, "known_errors": ["Against 9 binding energies of H, O and small molecules on Ru, Rh and Ir, derived from measurements, the mean absolute error was 0.33 eV (29% of the mean size) in rev-vdW-DF2, 0.49 (43%) in r²SCAN+rVV10, 0.33 (29%) in optB88-vdW and 0.29 (25%) in RPBE. In rev-vdW-DF2, all of them were too strong. RPBE's error is mostly that of NH₃ and two alkanes, which it binds too weakly or not at all. In rev-vdW-DF2, 7 differences between them of over 0.2 eV (0.61 on average) were 25% off, and 100% had the right sign. So rev-vdW-DF2 missed our pass mark (0.2 eV and 25%, with differences under 50% off and 85% right in sign). Trends between faces are barely tested. No measured case had a halogen, a precursor or a large ligand, or was on Mo or a compound.", "In all 26 whole reactions that were checked against tabulated enthalpies (of metal halides, carbonyls and RuO₄), all four methods put the way from the gaseous precursor to the film too far uphill, by a mean 1.6 to 1.9 eV a molecule (47% to 57% of the mean size). Their spread doesn't show this error, and how it's shared among the steps is unknown.", "That check is of clean faces. Among spectators only two values were checked, water's binding among O on Ru and CO's barrier to burning among O on Rh (with 0.44 of a layer, against the measured 0.5), and the mean absolute error was 0.18 eV (20% of the mean size) in rev-vdW-DF2, 0.33 (37%) in r²SCAN+rVV10, 0.18 (21%) in optB88-vdW and 0.27 (30%) in RPBE. These are too few for a pass.", "A lower arrangement may exist. A fragment that is no step's reactant has seldom had such a start.", "Of 161 random states and tops on covered faces, a search twice as long from another seed found one lower by over 0.1 eV for 29 (18%), by 1.12 eV at most, and only a higher one for 25. It found one for 1 of the 2 that had none.", "In 14 random cases with no spin in the narrower cells, VASP's r²SCAN+rVV10 gave the saddles' heights over their two ends within 0.008 eV of this program's on average (1.0% of their mean size), and 0.04 eV at worst."], "search": "The learned potential PET-MAD relaxed 56 starts, and then 32 changes to the lowest. The starts brought the free molecule down onto the layer or into a hole in it, or took its poses from the clean face, so a lower form may lie behind a barrier. Another learned potential relaxed the lowest again. DFT relaxed 5 of the proposed structures.", "reaction": "NiCp2(g) → NiCp2*", "its_energy_eV": {"covered": {"rev-vdW-DF2": -1.46, "r²SCAN+rVV10": -1.19, "optB88-vdW": -1.5, "RPBE": 0.32, "range": "1.82 eV, 163% of their mean size (0.31 eV without RPBE)", "signs": "differ, but only by RPBE's"}, "clean": {"rev-vdW-DF2": -1.91, "r²SCAN+rVV10": -1.77, "optB88-vdW": -1.91, "RPBE": -0.67}}, "rise_from_the_clean_face_eV": {"rev-vdW-DF2": 0.44, "r²SCAN+rVV10": 0.57, "optB88-vdW": 0.41, "RPBE": 0.99, "range": "0.58 eV, 96% of their mean size (0.16 eV without RPBE)", "signs": "agree"}, "in_rev-vdW-DF2": {"bonded": "C to 1 Si (×2)", "bonded_on_the_clean_face": "C to 1 Si (×2)", "bonds_to_the_slab_Å": {"C16–Si(s)": [2.01], "C18–Si(s)": [1.95]}, "own_bonds_Å": {"Ni1–C2": 2.08, "Ni1–C4": 2.09, "C2–C4": 1.43, "Ni1–C6": 2.08, "C4–C6": 1.42, "Ni1–C8": 2.12, "C6–C8": 1.44, "Ni1–C10": 2.15, "C2–C10": 1.43, "C8–C10": 1.42, "Ni1–C12": 1.92, "Ni1–C14": 2.01, "C12–C14": 1.44, "C14–C16": 1.5, "C16–C18": 1.56, "Ni1–C20": 2.02, "C12–C20": 1.43, "C18–C20": 1.51}, "bader_charge_e": -0.93, "bader_charges_e": {"Ni1": 0.58, "C2": -0.12, "C4": -0.11, "C6": -0.12, "C8": -0.11, "C10": -0.09, "C12": -0.14, "C14": -0.12, "C16": -0.51, "C18": -0.57, "C20": -0.12}, "work_function_eV": {"the_layer_alone": 4.93, "with_it": 4.6}, "to_the_nearest_spectators_Å": ["H19–I(l) 2.91", "H13–I(l) 3.24", "H15–I(l) 3.38"], "structure_Å": "Ni1 0.00 0.00 4.01; C2 -1.20 0.45 5.64; H3 -2.18 0.93 5.57; C4 -0.95 -0.96 5.61; H5 -1.70 -1.74 5.50; C6 0.46 -1.13 5.69; H7 0.99 -2.08 5.66; C8 1.07 0.16 5.83; H9 2.14 0.36 5.92; C10 0.04 1.14 5.83; H11 0.17 2.22 5.89; C12 0.48 0.74 2.30; H13 1.03 1.68 2.33; C14 -0.94 0.56 2.32; H15 -1.66 1.38 2.38; C16 -1.31 -0.78 1.74; H17 -2.12 -1.29 2.30; C18 0.03 -1.58 1.79; H19 -0.06 -2.48 2.41; C20 1.01 -0.59 2.36; H21 2.07 -0.82 2.45; Si(s) -2.16 -0.56 -0.07; Si(s) 0.49 -2.25 0.01; I(l) -2.18 -4.43 1.97; I(l) -0.63 4.46 2.36; I(l) -4.44 3.31 2.33"}, "run_times": ["a search for a fragment's layers with the learned potential PET-MAD (136 atoms): 3,030 s on 16 vCPUs (AMD EPYC).", "anneals by molecular dynamics, and relaxations with a learned potential, and not DFT (126 atoms): 107 s on one shared H100.", "relaxations with a learned potential, and not DFT, 2 runs (126 to 147 atoms): 1 to 2 s each on one shared H100.", "rev-vdW-DF2 relaxation of a slab in our DFT code, 9 runs (126 to 147 atoms): 106 to 3,869 s each on 16 vCPUs (AMD EPYC, Intel Xeon).", "rev-vdW-DF2 single point on a slab in our DFT code, with a search for lower electronic states, 4 runs (126 to 147 atoms): 160 to 3,727 s each on 16 vCPUs (AMD EPYC, Intel Xeon).", "a search for a fragment's poses with the learned potential PET-MAD (141 atoms): 1,757 s on 16 vCPUs (AMD EPYC).", "a search for a fragment's poses among spectators with the learned potential PET-MAD (147 atoms): 849 s on 16 vCPUs (Intel Xeon).", "r²SCAN+rVV10 single point on a slab in our DFT code, with a search for lower electronic states, 2 runs (126 to 147 atoms): 386 to 626 s each on 16 vCPUs (AMD EPYC, Intel Xeon).", "optB88-vdW single point on a slab in our DFT code, with a search for lower electronic states, 2 runs (126 to 147 atoms): 107 to 158 s each on 16 vCPUs (AMD EPYC).", "RPBE single point on a slab in our DFT code, with a search for lower electronic states, 2 runs (126 to 147 atoms): 76 to 102 s each on 16 vCPUs (AMD EPYC, Intel Xeon).", "rev-vdW-DF2 force constants of an adsorbate by finite differences in our DFT code, 4 runs (147 atoms): 1,147 to 3,156 s each on 16 vCPUs (AMD EPYC, Intel Xeon)."]}